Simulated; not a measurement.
{"formula": "Ca3Pm2UN6", "space_group": "C2/m", "property": "band gap", "method": {"name": "HSE06, without phonons or spin–orbit coupling, but for the values that name the coupling", "program": "our DFT code", "known_error": "In our three tests on gaps that end in an empty f level, HSE06 without spin–orbit coupling lay 0 to 1.1 eV above the measured optical gap."}, "notes": ["Real 4f levels can lie within the gap, and absorb light below it.", "Coordinates of k are in the reciprocal axes of the conventional cell.", "The remaining notes are on the crystal's structure and ground state.", "Pm is calculated as trivalent, with its 4f electrons held in the core, so their moment and levels are left out. Its PAW file is pslibrary's, regenerated with an added f projector that was set by agreement with VASP.", "In our tests against measurement, r²SCAN bound U₂N₃ too strongly, by 0.12 to 0.15 eV per atom, though it had UN's formation energy right.", "The ground state's values with spin–orbit coupling are our DFT code's without it, plus the changes that VASP finds in r²SCAN, since our DFT code can't add it with our PAW files that hold 4f electrons in the core."], "caution": "The crystal's structure or ground state is in some doubt; see the notes after the results.", "values": {"band_gap_eV": 2.47, "gap_type": "indirect", "valence_top_at": "zone-boundary point k = (0, 1, 0.5)", "conduction_bottom_at": "zone-boundary point k = (0, 1, 0)", "least_direct_gap_eV": 2.56, "least_direct_gap_at": "zone-boundary point k = (0.5, 0.5, −0.5)", "band_gap_with_spin_orbit_eV": 2.33, "least_direct_gap_with_spin_orbit_eV": 2.48}, "structure": {"cell": {"a": 6.137, "b": 10.635, "c": 6.073, "beta": 109.79}, "sites": [["Ca", "2a", 0, 0, 0], ["Ca", "4g", 0, 0.3367, 0], ["Pm", "4h", 0, 0.1671, 0.5], ["U", "2d", 0, 0.5, 0.5], ["N", "4i", 0.2734, 0, 0.7172], ["N", "8j", 0.2253, 0.3493, 0.7244]], "relaxed_in": "r²SCAN", "starting_structure": "a calculated one from the Alexandria database"}, "ground_state": {"method": "r²SCAN", "program": "our DFT code", "energy_above_hull_meV_per_atom": 1, "band_gap_eV": 1.56, "band_gap_with_spin_orbit_eV": 1.42, "magnetic_order_without_4f_moments": "none"}, "notes_on_the_results": {"notes": ["The gap with spin–orbit coupling is HSE06's, less the 0.14 eV that the coupling takes from the gap in VASP's r²SCAN on this structure. That is only an estimate, and may be too wide, since VASP's band edges weren't searched for. The least direct gap with it is estimated in the same way. The coupling can't be added in our DFT code, since our PAW files with 4f electrons in the core are only scalar-relativistic.", "The remaining notes are on the crystal's structure and ground state.", "The ground state's band edges weren't searched for again with spin–orbit coupling, so its gap with that may be too wide."]}, "run_times": {"this_property": ["Our DFT code, HSE06 single point with band energies (12 atoms, 60 k-points, bands at 7 k-points): 2.6 min on 16 vCPUs (Intel Xeon)."]}}